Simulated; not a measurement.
{"formula": "Sc8GeAs3Se4", "space_group": "R-3m", "property": "optical response and colour of a metal", "method": {"name": "r²SCAN", "program": "dft", "known_error": "In our tests on 21 metals, its reflectance near 633 nm missed the measured one by 4 percentage points in the median, but by 19 to 28 in copper, TiN and AuAl₂, and in an earlier test by 38 in VN."}, "notes": ["The spectrum is that of independent particles, without local fields or spin–orbit coupling. The free electrons' damping isn't calculated, but taken as 0.1 eV. The transitions between bands are smeared by 0.1 eV, and their lifetimes, which would smooth peaks and dips, are left out.", "A reflectance is a flat surface's at normal incidence, and the colour is that of its mirror reflection in daylight. They and ε are means over polarisations. The film is free-standing and has that mean ε, and the sunlight is AM1.5G. The sphere is far smaller than the wavelength, and a value for a range is a mean over photon energy.", "The lowest plasmon is taken as the first energy at which ε₁ rises through zero with an ε₂ under 2, or under 5 if that zero is sharp. The strongest peak of energy loss can lie far higher. Over 8 eV ε₁ often grazes zero, so the plasmon can be many eV wide, and another zero could have counted. Its energy hasn't been tested against measurement."], "structure": {"cell": {"a": 7.736, "c": 19.063}, "sites": [["Sc", "6c", 0, 0, 0.2548], ["Sc", "18h", 0.1653, 0.8347, 0.0786], ["Ge", "3a", 0, 0, 0], ["As", "9e", 0.5, 0, 0], ["Se", "3b", 0, 0, 0.5], ["Se", "9d", 0.5, 0, 0.5]], "relaxed_in": "r²SCAN", "starting_structure": "a calculated one from the Alexandria database"}, "values": {"unscreened_plasma_energy_of_free_electrons_eV": 4.16, "least_unscreened_plasma_energy_over_polarisations_eV": 3.95, "polarisation_of_plasmon_and_onset": "none, as they are those of the mean ε", "lowest_plasmon_eV": 17.85, "interband_onset_eV": null, "reflectance_percent": {"450 nm": 33, "550 nm": 34, "633 nm": 34, "650 nm": 34}, "permittivity_at_633_nm": {"ε1": 6.6, "ε2": 9.0}, "interband_ε2": {"0.5 eV": 1.2, "0.75 eV": 0.96, "1 eV": 2.1, "1.25 eV": 3.8, "1.5 eV": 5.9, "2 eV": 8.8, "3 eV": 8.5, "5 eV": 9.2}, "colour_CIELAB": {"L*": 65, "a*": 1, "b*": 0, "C*": 1}, "sunlight_absorbed_by_an_opaque_piece_percent": 61, "daylight_through_a_10_nm_film_percent": 44, "width_of_hyperbolic_range_eV": 0.0, "absorption_of_a_small_sphere_in_water_um2_per_um3": {"400 to 700 nm": 14, "700 to 1350 nm": 12}, "mean_interband_ε2_from_800_to_2500_nm": 2.7}, "ground_state": {"method": "r²SCAN", "program": "dft", "energy_above_hull_meV_per_atom": 1, "magnetic_order": "none"}, "notes_on_the_results": {"notes": ["The free electrons' plasma energy is 4.16 eV (4.3 across c and 3.9 along c). The mean ε₁ first rises through zero at 1.12 eV, but with an ε₂ of 4.2 that is too damped to count as a plasmon. With such a loss a zero counts only if its width is under a fifth of its energy, and this one's width is 0.32 eV. The lowest zero that is sharp, or has little loss, is the plasmon at 17.85 eV.", "Up to 8 eV, the mean ε₂ of the transitions between bands has a local peak of 9.3 at 5.0 eV. It is already over 1 at 0.3 eV, the lowest energy that is looked at, so no onset is given. But it falls under 1 higher up. Counting only energies below 5 eV, it stays there longest from 0.55 eV, and that stretch ends at 0.76 eV. A clear window, in which it stays under 1 just above the plasmon, is looked for only where the plasmon lies under 5 eV.", "Between 0.5 and 5 eV, a small sphere of it in water absorbs with its most prominent peak at 1.02 eV, where its cross-section for each volume is 27 μm² per μm³ and ε is −3.9 + 3.5i for the polarisation that absorbs most. By 5 eV that cross-section has risen further, to 44. The sphere's plasmon needs ε₁ near −3.5 and a small ε₂.", "From 5.49 eV to 7.09 eV, ε₁ is negative for one polarisation and positive for another, and that is the widest of several such stretches. But to count as hyperbolic it has to be larger in size than ε₂ in both, and no such range is 0.05 eV wide. Within that stretch it comes nearest at 6.88 eV, where ε is −0.69 + 5.8i across c and 0.75 + 6.4i along c."]}, "run_times": {"this_property": ["r²SCAN single point with independent-particle optics (16 atoms, 6×6×6 k-mesh, 241 bands, k·p interpolation between the k-points): 3.0 min on 4 vCPUs (AMD EPYC)."]}}